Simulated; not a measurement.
{"formula": "BaYAuTe3", "space_group": "P2_1/m", "property": "orbital make-up of the electronic states", "method": {"name": "r²SCAN+rVV10, with Löwdin's projections of the states", "program": "our DFT code", "known_error": "In our tests on 61 crystals, our DFT code and VASP agreed within 0.05 eV on a centre and 1 point on a share nine times in ten, but another choice of orbitals often changes a share by 10 to 60% of itself, and typically moves a centre by 0.1 eV, or by 0.3 for an early metal's d and 0.7 for a metal's p."}, "notes": ["Our DFT code projects the states on free atoms' orbitals, made orthogonal by Löwdin's method, and our own script averages over energy, so counts and shares are approximate.", "A shell's centre is the mean energy of the middle 80% of its filled states, over all its element's atoms, and its marks are the means around their 10% and 90% points. Its count includes its share of the bonds, so a formally empty shell has one too.", "Energies are from the valence-band top, and states are counted down to −12 eV, or −17 for Ba 5p, Y 4d, Te 5s and Te 5p. A shell may have gaps between its marks, so its centre is a mean and needn't be a level. Weight in a distant band can pull a mark far out, and the centre too.", "The shares of the highest filled and the lowest empty state are means over any states that are degenerate with them. Those within 0.3 eV can differ, since a flatter band nearby can outweigh that state.", "The rest of the states lies in shells that aren't named, such as most elements' outer s, or in no orbital, as between the atoms. Most metals' empty p shells aren't projected on, so their neighbours' counts and shares take in part of that weight.", "The empty d shell of Ba is projected on for the shares, and not for the counts.", "The d shells of Ba and Y are wide enough to take in part of the neighbours' states, so their weight in the filled states can be too high.", "These states are calculated without spin–orbit coupling, which would split Au 5d, Ba 5p and Te 5p.", "The remaining notes are on the crystal's structure and ground state.", "Without spin–orbit coupling, a narrow gap in r²SCAN+rVV10 of a compound of Sb, Te, Hg or Tl can be too wide as well as too narrow."], "caution": "The crystal's structure or ground state is in some doubt; see the notes after the results.", "structure": {"cell": {"a": 9.078, "b": 4.457, "c": 10.056, "beta": 105.08}, "sites": [["Ba", "2e", 0.1985, 0.25, 0.256], ["Y", "2e", 0.6796, 0.25, 0.1608], ["Au", "2e", 0.0822, 0.25, 0.5861], ["Te", "2e", 0.0979, 0.25, 0.8697], ["Te", "2e", 0.5565, 0.25, 0.8421], ["Te", "2e", 0.7472, 0.25, 0.4711]], "relaxed_in": "r²SCAN+rVV10", "starting_structure": "a calculated one from the Open Quantum Materials Database"}, "values": {"filled_shells": {"Ba 5p": {"electrons_per_atom": 6.0, "centre_eV": -13.71, "lower_mark_eV": -13.9, "upper_mark_eV": -13.0}, "Y 4d": {"electrons_per_atom": 1.9, "centre_eV": null, "lower_mark_eV": null, "upper_mark_eV": -1.5}, "Au 5d": {"electrons_per_atom": 9.8, "centre_eV": -4.11, "lower_mark_eV": -5.2, "upper_mark_eV": -2.0}, "Te 5s": {"electrons_per_atom": 1.8, "centre_eV": -11.08, "lower_mark_eV": -11.7, "upper_mark_eV": -9.3}, "Te 5p": {"electrons_per_atom": 4.8, "centre_eV": -2.57, "lower_mark_eV": -4.7, "upper_mark_eV": -1.1}}, "shares_within_0.3_eV_of_the_valence_band_top_percent": {"Te 5p": 67, "Au 5d": 21, "Ba 5d": 6, "Y 4d": 4, "the rest": 2}, "shares_within_0.3_eV_of_the_conduction_band_bottom_percent": {"Y 4d": 51, "Ba 5d": 31, "Te 5p": 8, "Au 5d": 1, "Te 5s": 1, "the rest": 8}, "shares_of_the_highest_filled_state_percent": {"Te 5p": 74, "Au 5d": 19, "Ba 5d": 4, "Y 4d": 2, "the rest": 1}, "shares_of_the_lowest_empty_state_percent": {"Y 4d": 48, "Ba 5d": 36, "Te 5p": 6, "Au 5d": 1, "Te 5s": 1, "the rest": 8}}, "ground_state": {"method": "r²SCAN+rVV10", "program": "our DFT code", "energy_above_hull_meV_per_atom": 18, "magnetic_order": "none"}, "notes_on_the_results": {"notes": ["Part of Y 4d lies far down, among the s bands, which pull its lower mark down to −9.6 eV, and can pull its centre too, which comes out at −3.17 eV, so neither is given as a value.", "The highest energy at which Ba 5p holds most of the states is −13.50 eV, and the next band begins 1.50 eV above that.", "The remaining notes are on the crystal's structure and ground state.", "The crystal's relaxation moved far from the starting structure.", "The crystal lies 18 meV per atom above another structure of this formula, one from Alexandria in space group Cmcm."]}, "run_times": {"this_property": ["Our DFT code, r²SCAN+rVV10 single point with density of states, 2 runs (12 atoms, 84 k-points, 546-point k-mesh for the density of states): 46 to 48 s each on 16 vCPUs (AMD EPYC).", "Of these, the runs added for the analysis of the shells (methods run: r²SCAN+rVV10) used 12 vCPU-minutes.", "Of these, the runs added for the analysis of the band edges (methods run: r²SCAN+rVV10) used 13 vCPU-minutes.", "A calculation may also rest on runs that weren't added for it."]}}